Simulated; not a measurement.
{"formula": "YCu2B2C", "space_group": "I4/mmm", "property": "Bader charges", "method": {"name": "r²SCAN, with Bader's analysis of the density", "program": "our DFT code", "known_error": "In our tests on over 100 crystals, our DFT code's and VASP's mean charges of an element differed by 0.01 e in the median, and by about 0.3 e at most, in perchlorates, where our DFT code's match a calculation with all the electrons."}, "notes": ["A Bader charge is not an oxidation state: in a salt it's usually smaller, and in an alloy it also counts how the atoms share the space.", "Our own script averages the atoms' charges, and gives any maximum of the density on a bond between two like atoms of a non-metal or metalloid to those atoms.", "Electrons between the atoms, as in an electride, count as an atom's unless the density has a maximum there."], "values": {"mean_charges_e": {"Y": 1.87, "Cu": 0.0, "B": 0.41, "C": -2.68}, "mean_basin_volumes_Å3": {"Y": 13.5, "Cu": 12.4, "B": 7.6, "C": 14.9}}, "structure": {"cell": {"a": 3.534, "c": 10.97}, "sites": [["Y", "2a", 0, 0, 0], ["Cu", "4d", 0, 0.5, 0.25], ["B", "4e", 0, 0, 0.3672], ["C", "2b", 0, 0, 0.5]], "relaxed_in": "r²SCAN", "starting_structure": "a calculated one from the Alexandria database"}, "ground_state": {"method": "r²SCAN", "program": "our DFT code", "energy_above_hull_meV_per_atom": 51, "magnetic_order": "none"}, "run_times": {"this_property": ["Our DFT code, r²SCAN single point with Bader charges (6 atoms, 1,200 k-points): 11 s on 4 vCPUs (AMD EPYC)."]}}